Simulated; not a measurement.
{"series": "Fluorite oxides with 2 Al on cation sites and 1 anion vacancy, in a cell of 32 formula units, as a (001) film at +2% strain", "what_changes": "the host", "about": "These values are gathered from the members' own records, and the series may have further members that aren't given here. A pair of members is compared in the methods that have both. The methods disagree on it if two put it in opposite orders, each by more than any stated margin, and it's otherwise too close to tell if one is within that margin. Signs are counted likewise. A percentage is null where the mean size is within the margin. Agreement between methods doesn't show that they're right.", "quantities": [{"quantity": "the monoclinic (P2₁/c) phase's energy over that of the polar phase in the film's named orientation, in meV per formula unit", "methods_and_checks": ["DFT, from structures that the learned potential PET-MAD proposed. Each semilocal functional has its own relaxations, and any other method is a single point on those of r²SCAN+rVV10. A film is a bulk cell, strained from its own composition's stress-free polar phase. This phase takes its lowest orientation on that plane in r²SCAN+rVV10, while the polar one that it's set against isn't turned. The other methods mostly keep that orientation, which needn't be their lowest. The nearest checks against measurements follow, for r²SCAN+rVV10. The tetragonal phase's energy over the monoclinic's at 0 K, against the heats of that change in hot HfO2 and ZrO2: 28% too high on 2 values (mark 30%); the change is 98% off. This missed our marks. Whether the dopants with which one lab found a high remanent polarisation (Y, La, Sr, Ba, Nd, Sm and Er) favour polar over monoclinic HfO2, at 6.25%, more than those with a low one (Al, Ga, In, Mg, Co and Ni): 42 of 42 pairs go the right way. This met our marks. The order within either group wasn't tested. Which way HfO2's phases move with more Y, Sr, Ba, Mg or Ce, against experiment: 5 of 6 go the right way. This met our marks. The wrong one is Mg's."], "members": [{"member": "Hf0.5Zr0.5O2", "note": "The polar phase isn't kept in r²SCAN.", "r²SCAN+rVV10": -63.1, "LDA": -68.3, "HSE06": -88.3}, {"member": "HfO2", "note": "The polar phase isn't kept in r²SCAN.", "r²SCAN+rVV10": -72.2, "PBEsol": -86.1, "LDA": -77.0, "HSE06": -88.4}, {"member": "ZrO2", "note": "The polar phase isn't kept in r²SCAN. Its own record lists a doubt. The cell that is listed as the polar phase is strongly distorted, and lies 26% of the way to the tetragonal phase.", "PBEsol": -73.5, "LDA": -61.6, "HSE06": -88.8}]}, {"quantity": "the best-oriented polar phase's energy over that of the polar phase in the film's named orientation, in meV per formula unit", "methods_and_checks": ["DFT, from structures that the learned potential PET-MAD proposed. Each semilocal functional has its own relaxations, and any other method is a single point on those of r²SCAN+rVV10. A film is a bulk cell, strained from its own composition's stress-free polar phase. This phase takes its lowest orientation on that plane in r²SCAN+rVV10, while the polar one that it's set against isn't turned. The other methods mostly keep that orientation, which needn't be their lowest. The nearest checks against measurements follow, for r²SCAN+rVV10. The tetragonal phase's energy over the monoclinic's at 0 K, against the heats of that change in hot HfO2 and ZrO2: 28% too high on 2 values (mark 30%); the change is 98% off. This missed our marks. Whether the dopants with which one lab found a high remanent polarisation (Y, La, Sr, Ba, Nd, Sm and Er) favour polar over monoclinic HfO2, at 6.25%, more than those with a low one (Al, Ga, In, Mg, Co and Ni): 42 of 42 pairs go the right way. This met our marks. The order within either group wasn't tested. Which way HfO2's phases move with more Y, Sr, Ba, Mg or Ce, against experiment: 5 of 6 go the right way. This met our marks. The wrong one is Mg's."], "members": [{"member": "Hf0.5Zr0.5O2", "note": "The polar phase isn't kept in r²SCAN.", "r²SCAN+rVV10": -12.9, "PBEsol": -12.0, "LDA": -11.9, "HSE06": -11.9}, {"member": "HfO2", "note": "The polar phase isn't kept in r²SCAN.", "r²SCAN+rVV10": -13.6, "PBEsol": -12.5, "LDA": -12.6, "HSE06": -10.5}, {"member": "ZrO2", "note": "The polar phase isn't kept in r²SCAN. Its own record lists a doubt. The cell that is listed as the polar phase is strongly distorted, and lies 26% of the way to the tetragonal phase.", "PBEsol": -10.1, "LDA": -10.0, "HSE06": -11.8}]}, {"quantity": "the polar phase's gap, in eV", "methods_and_checks": ["DFT, from structures that the learned potential PET-MAD proposed. Each semilocal functional has its own relaxations, and any other method is a single point on those of r²SCAN+rVV10. A film is a bulk cell, strained from its own composition's stress-free polar phase. The gap counts a defect's level. The nearest checks against measurements follow. The HSE06 gap, against a film of Hf0.5Zr0.5O2: 6% too high on 1 value (mark 10%). This met our marks."], "members": [{"member": "Hf0.5Zr0.5O2", "note": "The polar phase isn't kept in r²SCAN.", "r²SCAN+rVV10": 3.92, "PBEsol": 3.5, "LDA": 3.49, "HSE06": 5.04}, {"member": "HfO2", "note": "The polar phase isn't kept in r²SCAN.", "r²SCAN+rVV10": 4.15, "PBEsol": 3.69, "LDA": 3.67, "HSE06": 5.29}, {"member": "ZrO2", "note": "The polar phase isn't kept in r²SCAN. Its own record lists a doubt. The cell that is listed as the polar phase is strongly distorted, and lies 26% of the way to the tetragonal phase.", "r²SCAN+rVV10": 3.93, "PBEsol": 3.51, "LDA": 3.5, "HSE06": 5.05}], "agreement": {"margin": 0.03, "all methods": {"on_each_member's_sign": {"agree": 3, "disagree": 0}, "on_each_pair's_order": {"agree": 2, "disagree": 0, "too_close_to_tell": 1}}, "PBEsol against r²SCAN+rVV10": {"on_each_member's_sign": {"agree": 3, "disagree": 0}, "on_each_pair's_order": {"agree": 2, "disagree": 0, "too_close_to_tell": 1}, "mean_difference": -0.433, "mean_absolute_difference_in_changes_between_members_as_percent_of_their_mean_size": 17.4}, "LDA against r²SCAN+rVV10": {"on_each_member's_sign": {"agree": 3, "disagree": 0}, "on_each_pair's_order": {"agree": 2, "disagree": 0, "too_close_to_tell": 1}, "mean_difference": -0.447, "mean_absolute_difference_as_percent_of_the_mean_size": 11.2, "mean_absolute_difference_in_changes_between_members_as_percent_of_their_mean_size": 21.7}, "HSE06 against r²SCAN+rVV10": {"on_each_member's_sign": {"agree": 3, "disagree": 0}, "on_each_pair's_order": {"agree": 2, "disagree": 0, "too_close_to_tell": 1}, "mean_difference": 1.13, "mean_absolute_difference_as_percent_of_the_mean_size": 28.2, "mean_absolute_difference_in_changes_between_members_as_percent_of_their_mean_size": 8.7}}}, {"quantity": "the barrier to uniform reversal by the tetragonal structure, in meV per formula unit", "methods_and_checks": ["DFT, from structures that the learned potential PET-MAD proposed. Each semilocal functional has its own relaxations, and any other method is a single point on those of r²SCAN+rVV10. A film is a bulk cell, strained from its own composition's stress-free polar phase. A barrier is its top over the starting state, so it leaves out the larger climb from any lower structure on the way. Barriers have no measured values. The nearest checks against measurements follow, for r²SCAN+rVV10. The steepest slope of a uniform reversal's energy against its polarisation, on the route where it's least, against the coercive fields along c of (111) HfO2 films with Ce, Y or Zr: 7.7 times as large on 5 values (mark 50%). This missed our marks. Films switch by nuclei and moving walls."], "members": [{"member": "Hf0.5Zr0.5O2", "note": "The polar phase isn't kept in r²SCAN. Its own record lists a doubt. In r²SCAN+rVV10 the band by the tetragonal structure passes through a structure 44 meV per formula unit below both polar states. The barrier that is given counts from the start, and the climb out of that structure is larger. The structure found as the top of the route by the tetragonal structure lies no higher than an end of its path in HSE06 (25.4 meV per formula unit), so it's no top there, and isn't given as a barrier.", "r²SCAN+rVV10": 32.3, "PBEsol": 29.0, "LDA": 39.3}, {"member": "HfO2", "note": "The polar phase isn't kept in r²SCAN. Its own record lists a doubt. In r²SCAN+rVV10 the band by the tetragonal structure passes through a structure 45 meV per formula unit below both polar states. The barrier that is given counts from the start, and the climb out of that structure is larger. The structure found as the top of the route by the tetragonal structure lies no higher than an end of its path in HSE06 (28.8 meV per formula unit), so it's no top there, and isn't given as a barrier.", "r²SCAN+rVV10": 34.7, "PBEsol": 30.6, "LDA": 40.4}, {"member": "ZrO2", "note": "No value, as the reversed state relaxed to a structure nearer to the monoclinic phase."}], "agreement": {"margin": 2.0, "all methods": {"on_each_member's_sign": {"agree": 2, "disagree": 0}, "on_each_pair's_order": {"agree": 0, "disagree": 0, "too_close_to_tell": 1}}, "PBEsol against r²SCAN+rVV10": {"on_each_member's_sign": {"agree": 2, "disagree": 0}, "on_each_pair's_order": {"agree": 0, "disagree": 0, "too_close_to_tell": 1}, "mean_difference": -3.7, "mean_absolute_difference_as_percent_of_the_mean_size": 11.0, "mean_absolute_difference_in_changes_between_members_as_percent_of_their_mean_size": 33.3}, "LDA against r²SCAN+rVV10": {"on_each_member's_sign": {"agree": 2, "disagree": 0}, "on_each_pair's_order": {"agree": 0, "disagree": 0, "too_close_to_tell": 1}, "mean_difference": 6.35, "mean_absolute_difference_as_percent_of_the_mean_size": 19.0, "mean_absolute_difference_in_changes_between_members_as_percent_of_their_mean_size": 54.2}}}, {"quantity": "the barrier to uniform reversal across the cation planes, in meV per formula unit", "methods_and_checks": ["DFT, from structures that the learned potential PET-MAD proposed. Each semilocal functional has its own relaxations, and any other method is a single point on those of r²SCAN+rVV10. A film is a bulk cell, strained from its own composition's stress-free polar phase. A barrier is its top over the starting state, so it leaves out the larger climb from any lower structure on the way. Barriers have no measured values. The nearest checks against measurements follow, for r²SCAN+rVV10. The steepest slope of a uniform reversal's energy against its polarisation, on the route where it's least, against the coercive fields along c of (111) HfO2 films with Ce, Y or Zr: 7.7 times as large on 5 values (mark 50%). This missed our marks. Films switch by nuclei and moving walls."], "members": [{"member": "Hf0.5Zr0.5O2", "note": "The polar phase isn't kept in r²SCAN.", "r²SCAN+rVV10": 168.4, "PBEsol": 163.7, "LDA": 149.5, "HSE06": 204.4}, {"member": "HfO2", "note": "The polar phase isn't kept in r²SCAN.", "r²SCAN+rVV10": 180.2, "PBEsol": 175.8, "LDA": 161.5, "HSE06": 213.5}, {"member": "ZrO2", "note": "The polar phase isn't kept in r²SCAN. Its own record lists a doubt. The cell that is listed as the polar phase is strongly distorted, and lies 26% of the way to the tetragonal phase. In PBEsol, the reversed state of the route across the cation planes distorted past our own limits for counting it as that phase, or changed its variant.", "LDA": 143.5, "HSE06": 192.5}]}, {"quantity": "the barrier on the lowest free path found, in meV per formula unit", "methods_and_checks": ["DFT, from structures that the learned potential PET-MAD proposed. Each semilocal functional has its own relaxations, and any other method is a single point on those of r²SCAN+rVV10. A film is a bulk cell, strained from its own composition's stress-free polar phase. A barrier is its top over the starting state, so it leaves out the larger climb from any lower structure on the way. On a free path the rows of atoms needn't reverse in step, so its barrier depends on the cell's size. The main method is r²SCAN+rVV10. The other methods have only the saddle that is highest in the main one. Barriers have no measured values. The nearest checks against measurements follow, for r²SCAN+rVV10. The steepest slope of a uniform reversal's energy against its polarisation, on the route where it's least, against the coercive fields along c of (111) HfO2 films with Ce, Y or Zr: 7.7 times as large on 5 values (mark 50%). This missed our marks. Films switch by nuclei and moving walls."], "members": [{"member": "Hf0.5Zr0.5O2", "note": "The polar phase isn't kept in r²SCAN. Its rows are in step at its top. Not every route had a reversed state to search towards. Its own record lists a doubt. In PET-MAD the free path passes through a structure 69 meV per formula unit below both polar states. The barrier that is given counts from the start, and the climb out of that structure is larger. The structure found as the free path's top lies no higher than an end of its path in LDA (28.6 meV per formula unit) and HSE06 (25.3 meV per formula unit), so it's no top there, and isn't given as a barrier.", "r²SCAN+rVV10": 31.2, "PBEsol": 27.7}, {"member": "HfO2", "note": "The polar phase isn't kept in r²SCAN. Its rows are in step at its top. Not every route had a reversed state to search towards. Its own record lists a doubt. In PET-MAD the free path passes through a structure 76 meV per formula unit below both polar states. The barrier that is given counts from the start, and the climb out of that structure is larger. The structure found as the free path's top lies no higher than an end of its path in HSE06 (28.7 meV per formula unit), so it's no top there, and isn't given as a barrier.", "r²SCAN+rVV10": 32.9, "PBEsol": 29.3, "LDA": 36.8}, {"member": "ZrO2", "note": "The polar phase isn't kept in r²SCAN. Not every route had a reversed state to search towards. Its own record lists a doubt. The cell that is listed as the polar phase is strongly distorted, and lies 26% of the way to the tetragonal phase.", "PBEsol": 48.2, "LDA": 47.2, "HSE06": 57.8}]}, {"quantity": "the polarisation that reverses by the tetragonal structure, in μC/cm²", "methods_and_checks": ["DFT, from structures that the learned potential PET-MAD proposed. Each semilocal functional has its own relaxations, and any other method is a single point on those of r²SCAN+rVV10. A film is a bulk cell, strained from its own composition's stress-free polar phase. The nearest checks against measurements follow, for r²SCAN+rVV10. The polarisation by the tetragonal route, against spontaneous ones inferred from Y-doped HfO2 films: 12% off on 3 values (mark 20%). This met our marks. That polarisation, against √3 times the remanent one of (111) HfO2 films with Ce, Y or Zr: 2.1 times as large on 5 values (mark 20%); the changes are 46% off; 2 of 2 go the right way. This missed our marks. A remanent value counts only the part of a film that is polar and switches."], "members": [{"member": "Hf0.5Zr0.5O2", "note": "The polar phase isn't kept in r²SCAN.", "r²SCAN+rVV10": 34.9, "PBEsol": 36.7, "LDA": 40.7}, {"member": "HfO2", "note": "The polar phase isn't kept in r²SCAN.", "r²SCAN+rVV10": 36.0, "PBEsol": 37.1, "LDA": 41.4}, {"member": "ZrO2", "note": "No value, as the reversed state relaxed to a structure nearer to the monoclinic phase."}], "agreement": {"margin": 0.3, "all methods": {"on_each_member's_sign": {"agree": 2, "disagree": 0}, "on_each_pair's_order": {"agree": 1, "disagree": 0}}, "PBEsol against r²SCAN+rVV10": {"on_each_member's_sign": {"agree": 2, "disagree": 0}, "on_each_pair's_order": {"agree": 1, "disagree": 0}, "mean_difference": 1.45, "mean_absolute_difference_as_percent_of_the_mean_size": 4.1, "mean_absolute_difference_in_changes_between_members_as_percent_of_their_mean_size": 63.6}, "LDA against r²SCAN+rVV10": {"on_each_member's_sign": {"agree": 2, "disagree": 0}, "on_each_pair's_order": {"agree": 1, "disagree": 0}, "mean_difference": 5.6, "mean_absolute_difference_as_percent_of_the_mean_size": 15.8, "mean_absolute_difference_in_changes_between_members_as_percent_of_their_mean_size": 36.4}}}, {"quantity": "the polarisation that reverses across the cation planes, in μC/cm²", "methods_and_checks": ["DFT, from structures that the learned potential PET-MAD proposed. Each semilocal functional has its own relaxations, and any other method is a single point on those of r²SCAN+rVV10. A film is a bulk cell, strained from its own composition's stress-free polar phase. The nearest checks against measurements follow, for r²SCAN+rVV10. The polarisation by the tetragonal route, against spontaneous ones inferred from Y-doped HfO2 films: 12% off on 3 values (mark 20%). This met our marks. That polarisation, against √3 times the remanent one of (111) HfO2 films with Ce, Y or Zr: 2.1 times as large on 5 values (mark 20%); the changes are 46% off; 2 of 2 go the right way. This missed our marks. A remanent value counts only the part of a film that is polar and switches."], "members": [{"member": "Hf0.5Zr0.5O2", "note": "The polar phase isn't kept in r²SCAN.", "r²SCAN+rVV10": 76.1, "PBEsol": 74.7, "LDA": 72.8}, {"member": "HfO2", "note": "The polar phase isn't kept in r²SCAN.", "r²SCAN+rVV10": 75.8, "PBEsol": 74.9, "LDA": 72.9}, {"member": "ZrO2", "note": "The polar phase isn't kept in r²SCAN. Its own record lists a doubt. The cell that is listed as the polar phase is strongly distorted, and lies 26% of the way to the tetragonal phase. In PBEsol, the reversed state of the route across the cation planes distorted past our own limits for counting it as that phase, or changed its variant.", "LDA": 77.8}]}]}